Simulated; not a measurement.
{"formula": "Sr2Zr7O16", "space_group": "R-3", "property": "point defect", "of": {"defect": "Cl on O's site", "site": ["O", "18f", 0.0057, 0.2802, 0.9577]}, "method": {"name": "HSE06 supercell at one k-point, with the atoms held where r²SCAN left them after a search in PBEsol, and corrected for its size", "program": "VASP 6.6.1, with our DFT code for the band gap and the permittivities, and pydefect 0.10.1 for the correction"}, "notes": ["VASP then ran HSE06 on six of the defect's structures and on the perfect cell, with the atoms held. Those are the states that were stable in r²SCAN or might become so, and the hybrid hasn't tested any other charge. The valence-band top is the perfect cell's highest level, moved by r²SCAN's step from its k-point to the true top, and the gap of 5.7 eV is HSE06's by our DFT code.", "A charge more negative than −1 would be unusual for this defect, and isn't counted. Its last electrons may be trapped on the host's atoms beside it.", "Only the nearest neighbours are listed, so longer bonds may be left out.", "The remaining notes are on the crystal's structure and ground state.", "The gap in r²SCAN is typically 20 to 30% too narrow, by our tests."], "caution": "Some of these results are doubtful; see the notes after them.", "structure": {"cell": {"a": 6.417, "c": 26.833}, "sites": [["Sr", "6c", 0, 0, 0.3335], ["Zr", "3a", 0, 0, 0], ["Zr", "18f", 0.0015, 0.3715, 0.885], ["O", "6c", 0, 0, 0.2367], ["O", "6c", 0, 0, 0.4283], ["O", "18f", 0.0057, 0.2802, 0.9577], ["O", "18f", 0.0135, 0.2898, 0.1367]], "relaxed_in": "r²SCAN", "starting_structure": "a calculated one from the Materials Project"}, "values": {"host_band_gap_eV": 5.67, "stable_charges": [1, -1], "further_charges_may_be_stable": true, "transition_levels": [{"charges": "+1/-1", "above_valence_band_eV": 4.54, "below_conduction_band_eV": 1.13}]}, "ground_state": {"method": "r²SCAN", "program": "our DFT code", "energy_above_hull_meV_per_atom": 0, "magnetic_order": "none"}, "notes_on_the_results": {"notes": ["Charges from +1 to −3 were calculated, in a supercell of 75 atoms whose images lie 9.7 Å apart. There, at one mean-value k-point, away from Γ, VASP relaxed 21 defect structures with PBEsol, and then, with r²SCAN, the best at each charge that the defect held. A relaxation stops, often at its first step in the second functional, once it is predicted to gain under 4 meV more in the first or 8 meV in the second, and that gain is counted. One that runs out of steps may have up to 50 meV left. The size correction (after Kumagai and Oba) uses a static permittivity of 20 to 22 by axis. Of three sites it is on the one that is lowest at a charge of +1, by 1.62 and 2.21 eV in PBEsol. Its other charges were started only there, and on another site its levels may differ. Of the four sites that O has, only three were calculated.", "The study in r²SCAN has these doubts. At a charge of 0 the electron is loosely trapped. In our tests such ones came out up to 1.1 eV deeper than in HSE06, so that charge's energy and levels aren't settled. At a charge of −3, but for the move of the conduction-band bottom to HSE06's, electrons are bound hardly more deeply than in the perfect crystal, if at all, and may lie on the host. So that charge isn't counted. Whether a charge more negative than −1 is stable isn't known, since that turns on an energy that this method can't give. The hybrid ran only on its structures, so a level beside a charge of −3 isn't settled here either.", "As the Fermi level rises through the gap, the defect's charge seems to go from +1 to −1, then −3. (+1/−1) lies 4.54 eV above the valence-band top and 1.13 eV below the conduction-band bottom. It takes more than one electron at once, but there the charge 0 lies 0.10 eV higher, so near that a negative U isn't shown. (−1/−3) isn't settled, and came out 4.89 eV above the valence-band top and 0.78 eV below the conduction-band bottom. It takes more than one electron at once (negative U), and there the charge −2 lies 0.22 eV higher.", "Counting from the valence-band top, the study from r²SCAN's energies, in the same gap, has (+1/0) at 4.45 eV; (0/−1) at 4.48 eV; (−1/−3) at 4.80 eV. That study's energy at a charge of 0 isn't plain r²SCAN's, whose self-interaction tends to spread a carrier. The trapped electron's energy is taken from its orbital, as calculated in the same structure without that carrier. Not all of that study's levels are settled.", "At a charge of +1, it has 2 Zr at 2.43 to 2.46 Å, 2 Sr at 2.75 Å and 4 O at 2.78 to 2.88 Å, where O had 2 Zr at 2.04 to 2.11 Å, 2 Sr at 2.58 to 2.62 Å and 4 O at 2.74 to 2.88 Å. At a charge of −1, it has 2 Zr at 2.46 Å, 4 O at 2.71 to 2.93 Å and 2 Sr at 2.72 to 2.84 Å, where O had 2 Zr at 2.04 to 2.11 Å, 2 Sr at 2.58 to 2.62 Å and 4 O at 2.74 to 2.88 Å. At a charge of −3, it has 2 Zr at 2.48 Å, 2 Sr at 2.72 to 2.86 Å and 4 O at 2.72 to 2.94 Å, where O had 2 Zr at 2.04 to 2.11 Å, 2 Sr at 2.58 to 2.62 Å and 4 O at 2.74 to 2.88 Å.", "With self-interaction taken out, the study in r²SCAN traps an electron 1.22 eV from the conduction-band bottom, at a charge of 0. Methods can differ by half an eV or more on such a carrier, even on one structure.", "HSE06 often makes so wide a gap too narrow, by a few tenths of an eV or, in the widest, by over 2 eV, so levels may lie further from one edge or both than is given, and one just inside the true gap may be missed."], "on_the_method": {"known_error": "Twenty donors' levels were 0.13 eV from measured ones on average, but the eight deeper than 0.1 eV were 0.3 off and the worst 1.2."}}, "run_times": {"this_property": ["Our DFT code, r²SCAN single point (25 atoms, 32 k-points): 5 s on 4 vCPUs (AMD EPYC 9R45).", "Our DFT code, HSE06 single point with band energies (25 atoms, 25 k-points, bands at 3 k-points): 96 s on 16 vCPUs (AMD EPYC).", "Our DFT code, r²SCAN single point with band energies (25 atoms, 81 k-points, bands at 4 k-points): 15 s on 4 vCPUs (Intel Xeon 6975P-C).", "Our DFT code, r²SCAN DFPT Γ-point phonons, permittivity and Born charges with their ground state (25 atoms, 32 k-points, further k-points of its own for the field's response): 51 s on 16 vCPUs (AMD EPYC).", "pydefect, finite-size charge corrections, 30 runs: 2 to 6 s each on 4 vCPUs, summing to 69 s.", "Its runs, timed or not, include those on the perfect crystal, and the semilocal search for the defect's structures."]}}